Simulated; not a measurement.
{"formula": "AuAsF6", "space_group": "Ia-3", "property": "elastic stiffness", "method": {"name": "r²SCAN, from the stresses under strains of about 1% with the atoms relaxed, at 0 K", "program": "dft", "known_error": "In our tests of r²SCAN on semiconductors and insulators without moments, the bulk modulus was typically 6% from the measured one (167 crystals), and the shear modulus 4%, mostly too high (57)."}, "notes": ["The constants are the independent ones, in Voigt's notation.", "The first three moduli are a polycrystal's, as Hill's means of Reuss's and Voigt's bounds, and they give the sound speeds and the Debye temperature. The hydrostatic bulk modulus is a single crystal's, in the limit of zero pressure. The minimum conductivity is Cahill's estimate of what vibrations alone would carry in the same solid fully disordered, at high temperature, and isn't the crystal's.", "An elastically stable crystal can still have unstable vibrations.", "The values leave out spin–orbit coupling.", "The remaining notes are on the crystal's structure and ground state.", "With spin–orbit coupling a gap in r²SCAN is usually too narrow, so it needn't be nearer the real one than the gap without."], "caution": "Some of these results are doubtful; see the notes after them.", "values": {"bulk_modulus_GPa": 40.8, "shear_modulus_GPa": 4.7, "young_modulus_GPa": 13.5, "poisson_ratio": 0.44, "elastically_stable": true, "elastic_constants_GPa": {"C11": 59.2, "C12": 31.6, "C44": 1.8}, "density_g_per_cm3": 5.97, "hydrostatic_bulk_modulus_GPa": 40.8, "bulk_modulus_bounds_GPa": [40.8, 40.8], "shear_modulus_bounds_GPa": [2.7, 6.6], "universal_anisotropy_index": 7.1, "bulk_over_shear_modulus": 8.74, "young_moduli_along_x_y_z_GPa": [37.2, 37.2, 37.2], "linear_compressibilities_along_x_y_z_per_TPa": [8.17, 8.17, 8.17], "longitudinal_sound_speed_km_per_s": 2.81, "transverse_sound_speed_km_per_s": 0.88, "mean_sound_speed_km_per_s": 1.01, "debye_temperature_K": 126, "minimum_lattice_thermal_conductivity_W_per_m_K": 0.45}, "structure": {"cell": {"a": 9.504}, "sites": [["Au", "8a", 0, 0, 0], ["As", "8b", 0.25, 0.25, 0.25], ["F", "48e", 0.1116, 0.1443, 0.3084]], "relaxed_in": "r²SCAN", "starting_structure": "a calculated one from the Open Quantum Materials Database"}, "ground_state": {"method": "r²SCAN", "program": "dft", "energy_above_hull_meV_per_atom": 63, "magnetic_order": "none"}, "notes_on_the_results": {"notes": ["The crystal is so anisotropic that its polycrystal's shear modulus, and what follows from that, is only a rough guide.", "The remaining notes are on the crystal's structure and ground state.", "The ground state's band edges weren't searched for again with spin–orbit coupling, so its gap with that may be too wide.", "In our tests on compounds of Rh, Ir, Pd, Pt or Au with oxygen or a halogen, so narrow a gap in r²SCAN was typically 45 to 65% narrower than HSE06's, which may itself be too wide."]}, "run_times": {"this_property": ["r²SCAN relaxation in a fixed cell for the elastic constants, 3 runs (32 atoms, 4×4×4 k-mesh): from 7 s (1 step) to 35 s (5 steps) on 16 vCPUs (AMD EPYC), summing to 72 s."]}}